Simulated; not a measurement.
{"formula": "HgCo2S4", "space_group": "Fd-3m", "property": "relaxed structure and formation energy", "method": {"name": "r²SCAN", "program": "our DFT code", "known_error": "On compounds other than oxides and halides in our tests, it missed measured formation enthalpies by 0.06 eV per atom and volumes by 1.6% on average. Its competing phases and elements may have used any of our builds. Put on one zero, their energies agreed within 0.13 meV per atom in nine of ten, but about one magnetic run in fifty ended in another state."}, "notes": ["A learned potential took the relaxation's first steps, and DFT finished it. No distortion of lower symmetry was looked for, except any that an order of spins or orbitals brings, so the crystal may be unstable against one.", "The values with spin–orbit coupling rest on a further run, with no atom moved. All the others leave it out. In our tests on six compounds, our DFT code and VASP differed by 0.01 eV per atom on average in the coupling's effect on the formation energy.", "The hull is built from a list of measured and predicted phases of these elements, in the same method. Most of those were relaxed by a learned potential and then loosely by DFT, which in a few left the potential's cell as it was.", "In our tests the cohesive energies of 22 transition metals missed by 0.4 eV per atom on average, and a compound carries its elements' errors in proportion.", "Our list of phases has no other structure of this formula, so none was compared."], "caution": "Some of these results are doubtful; see the notes after them.", "values": {"formation_energy_eV_per_atom": -0.417, "energy_above_hull_meV_per_atom": 21, "cohesive_energy_eV_per_atom": 3.52, "band_gap_eV": 0.69, "gap_is_direct": false, "least_direct_gap_eV": 0.95, "density_g_per_cm3": 6.2, "volume_Å3_per_atom": 17.08, "magnetic_order": "none", "formation_energy_with_spin_orbit_eV_per_atom": -0.428, "band_gap_with_spin_orbit_eV": 0.65, "least_direct_gap_with_spin_orbit_eV": 0.91, "dimensions_of_bonding": 3, "is_polar": false, "nearest_neighbours_Å": {"Co–S": 2.28, "Hg–S": 2.48}, "neighbours": {"Hg": "4 S at 2.48 Å [HgS₄ tetrahedron]", "Co": "6 S at 2.28 Å [CoS₆ octahedron, angles 80 to 100°]", "S": "3 Co at 2.28 Å and 1 Hg at 2.48 Å"}, "shortest_distances_of_other_pairs_Å": {"Co–Co": 3.48}, "lowest_mixture_of_other_formulas": [{"formula": "Co3S4", "space_group": "Fd-3m", "share_of_atoms": 0.5, "formation_energy_eV_per_atom": -0.541, "structure_is_from": "the Materials Project"}, {"formula": "HgS", "space_group": "P3_221", "share_of_atoms": 0.286, "formation_energy_eV_per_atom": -0.24, "structure_is_from": "the Materials Project"}, {"formula": "CoS2", "space_group": "Pa-3", "share_of_atoms": 0.214, "formation_energy_eV_per_atom": -0.46, "structure_is_from": "the Materials Project"}], "energy_above_that_mixture_meV_per_atom": 21}, "structure": {"origin_choice": 2, "cell": {"a": 9.853}, "sites": [["Hg", "8a", 0.125, 0.125, 0.125], ["Co", "16d", 0.5, 0.5, 0.5], ["S", "32e", 0.2703, 0.2703, 0.2703]], "relaxed_in": "r²SCAN", "before_relaxation": {"source": "a calculated one, made by putting other elements into a structure from the Materials Project or the Crystallography Open Database and relaxing it with the learned potential PET-OMat", "space_group": "Fd-3m", "origin_choice": 2, "cell": {"a": 9.928}, "sites": [["Hg", "8a", 0.125, 0.125, 0.125], ["Co", "16d", 0.5, 0.5, 0.5], ["S", "32e", 0.272, 0.272, 0.272]]}}, "notes_on_the_results": {"notes": ["With a gap as narrow as this crystal's, r²SCAN can put the wrong valley lowest, as it does in Ge.", "Through its 4 S, Hg shares corners with 12 Co. Through its 6 S, Co shares edges with 6 Co, and corners with 6 Hg.", "The formation energy is relative to solid Hg, ferromagnetic fcc Co (lower in r²SCAN than its usual form) and orthorhombic S₈.", "No lower state came from starting with parallel or opposed spins.", "The band gap is indirect, from Γ to a point near k = (0.83, 0, 0). The least direct gap lies at a point near k = (0.67, 0, 0). Here k is in the reciprocal axes of the conventional cell.", "Without spin–orbit coupling, a narrow gap in r²SCAN of a compound of Sb, Te, Hg or Tl can be too wide as well as too narrow."]}, "run_times": {"relaxation_and_ground_state": ["The learned potential PET-OMat, first guess at the structure, which DFT may not use (14 atoms): 11 s on 4 vCPUs (Intel Xeon).", "Our DFT code, r²SCAN single point, 7 runs (14 atoms): from 6 s (4×4×4 k-mesh, light settings) to 22 s (128 k-points, spin-polarised, light settings) on 4 vCPUs (Intel Xeon), summing to 89 s.", "Our DFT code, r²SCAN single point, 3 runs (spin-polarised, light settings): from 18 s (14 atoms, 5×5×5 k-mesh) to 36 s (28 atoms, 64 k-points) on 16 vCPUs (Intel Xeon), summing to 80 s.", "Our DFT code, r²SCAN relaxation (14 atoms, 5×5×5 k-mesh, 5 steps): 14 s on 4 vCPUs (Intel Xeon).", "Our DFT code, r²SCAN single point with band energies, 3 runs (14 atoms, 5×5×5 k-mesh): from 11 s (bands at 9 k-points) to 16 s (bands at 6 k-points) on 4 vCPUs (Intel Xeon), summing to 42 s.", "Our DFT code, r²SCAN+SOC single point with band energies (14 atoms, 4×4×4 k-mesh, bands at 9 k-points): 9 s on 16 vCPUs (Intel Xeon).", "Together these used 34 vCPU-minutes."]}}